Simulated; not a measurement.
{"formula": "Nb6FeSn", "space_group": "Pm-3", "property": "altermagnetism and spin splitting", "method": {"name": "r²SCAN", "program": "dft", "known_error": "Its classing of a given order agreed with a second analysis for all 137 antiferromagnets in our tests, so it is as sure as the calculated order and structure."}, "notes": ["The values leave out spin–orbit coupling.", "The remaining notes are on the crystal's structure and ground state.", "r²SCAN puts the magnetic metals Cr, Fe and Co too low in energy beside many of their compounds, so one that has been made can seem unstable, most of all where that element is among its competing phases.", "r²SCAN can give a metal moments that are too large, or that the real one lacks, and can choose the wrong order."], "structure": {"cell": {"a": 5.21}, "sites": [["Nb", "6f", 0.2396, 0, 0.5], ["Fe", "1a", 0, 0, 0], ["Sn", "1b", 0.5, 0.5, 0.5]], "relaxed_in": "r²SCAN", "starting_structure": "a calculated one from the Alexandria database"}, "values": {"is_altermagnet": false, "largest_spin_moment_within_a_sphere_μB": 2.76}, "ground_state": {"method": "r²SCAN", "program": "dft", "energy_above_hull_meV_per_atom": 50, "magnetic_order": "antiferromagnetic"}, "notes_on_the_results": {"notes": ["In the calculated order, spins are opposed in 2/3 of the Fe–Fe pairs at 5.21 Å and in 2/3 at 7.37 Å. The real crystal's pattern can be another.", "It isn't an altermagnet, since a translation takes one spin's atoms to the other's, which makes the two spins' bands the same at every k-point. None of the orders that were searched is one."]}}